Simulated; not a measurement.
{"formula": "Sc2Zr3Fe2", "space_group": "C2/m", "property": "magnetic ordering temperature, exchange couplings and magnons", "method": {"name": "r²SCAN linear response, with a classical Monte Carlo", "program": "The DFT code and UppASD 6.0.2"}, "notes": ["The spins are turned slightly, with all the electrons free to relax, and the energy is mapped on E = −Σ J e·e over pairs of unit vectors, so a positive J favours parallel spins.", "The response is on a k-mesh of 735 points, with 82 empty bands and a smearing of 0.1 eV.", "The Curie–Weiss temperature is much rougher than an ordering temperature, and can have the wrong sign where couplings compete.", "A coupling's neighbours are the number of such pairs that an atom of its first site has, on average.", "The remaining notes are on the crystal's structure and ground state.", "r²SCAN puts the magnetic metals Cr, Fe and Co too low in energy beside many of their compounds, so one that has been made can seem unstable, most of all where that element is among its competing phases.", "r²SCAN can give a metal moments that are too large, or that the real one lacks, and can choose the wrong order."], "caution": "Some of these results are doubtful; see the notes after them.", "values": {"neel_temperature_K": 358, "mean_field_temperature_K": 494, "curie_weiss_temperature_K": 81, "model_keeps_the_order": true, "magnon_bandwidth_meV": 231, "fastest_magnon_speed_km_per_s": 56, "slowest_magnon_speed_km_per_s": 31, "mean_spins_within_spheres_μB": {"Fe": 1.56}, "chief_couplings": [{"pair": "Fe–Fe", "distance_Å": 3.38, "neighbours": 2, "spins": "parallel", "J_meV": 29.7}, {"pair": "Fe–Fe", "distance_Å": 4.12, "neighbours": 1, "spins": "opposed", "J_meV": -1.9}, {"pair": "Fe–Fe", "distance_Å": 4.23, "neighbours": 2, "spins": "opposed", "J_meV": -12.7}, {"pair": "Fe–Fe", "distance_Å": 5.23, "neighbours": 2, "spins": "opposed", "J_meV": -2.3}, {"pair": "Fe–Fe", "distance_Å": 6.55, "neighbours": 1, "spins": "opposed", "J_meV": -12.3}, {"pair": "Fe–Fe", "distance_Å": 6.76, "neighbours": 2, "spins": "parallel", "J_meV": 4.0}]}, "structure": {"cell": {"a": 11.11, "b": 3.379, "c": 8.288, "beta": 116.64}, "sites": [["Sc", "4i", 0.3423, 0, 0.1876], ["Zr", "2a", 0, 0, 0], ["Zr", "4i", 0.1162, 0, 0.4363], ["Fe", "4i", 0.3253, 0, 0.7609]], "relaxed_in": "r²SCAN", "starting_structure": "a calculated one from the Alexandria database"}, "ground_state": {"method": "r²SCAN", "program": "dft", "energy_above_hull_meV_per_atom": 109, "magnetic_order": "antiferromagnetic"}, "notes_on_the_results": {"notes": ["In this calculation it is a metal. The moment on Sc (0.13 μB) counts as induced, and not as a spin.", "All of one atom's couplings add up to: Fe +128 meV. In such a sum each counts as positive where it favours this order. The model fades them out between 7 and 14 Å, and each sum is of the faded ones, though the chief couplings are given whole. In the model, parallel spins lie 53 meV per spin above this order, with the structure held.", "In the model this order is stable against every small turn, so no spiral, canting or other order lies lower.", "The magnons are from linear spin-wave theory without anisotropy. The higher magnons would be broadened by the electrons' spin flips."]}, "run_times": {"this_property": ["r²SCAN single point (7 atoms, 108 k-points, spin-polarised, light settings): 15 s on 4 vCPUs (AMD EPYC).", "r²SCAN single point with exchange couplings (7 atoms, 735 k-points, spin-polarised): 34 min on 16 vCPUs (AMD EPYC).", "UppASD, classical Heisenberg Monte Carlo temperature scan with the model's ground state and spin waves (2 spins and 157 couplings per cell, supercells of some thousands of spins): 21 s on 16 vCPUs (AMD EPYC).", "Together these used 9.2 vCPU-hours."]}}